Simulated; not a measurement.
{"formula": "SrGe2", "space_group": "Pnma", "property": "surface energy and band edges", "of": {"face": "(1 0 1)", "termination": "Ge, with 3 Ge at 1.24 Å beneath it as cut"}, "method": {"name": "r²SCAN on a slab, with HSE06 for the band edges that are marked so", "program": "dft", "known_error": "In our tests on ten faces, ionisation energies were on average 0.4 eV off in HSE06 and 0.8 in r²SCAN, and up to 1.1 and 1.7 too low (MgO), and seven faces' affinities 0.3 and 0.4 eV off on average, and up to 0.9 and 1.2; the surface energy is untested."}, "notes": ["The cut isn't flat, but goes round some atoms.", "The cut breaks 23.4 Sr–Ge (3.24 to 3.65 Å) bonds per nm², for the two new faces together.", "The slab is bare and stoichiometric. A learned potential (PET-OMat) chose its cut and starting positions, from which r²SCAN relaxed it, with its middle held. A reconstruction may have been missed.", "The remaining notes are on the crystal's structure and ground state.", "A real form can lie above another if it is made at high pressure or temperature. DFT can also misrank two forms, as r²SCAN puts rutile above anatase, and hcp Co above bcc."], "values": {"surface_energy_J_per_m2": 0.59, "ionisation_energy_eV": 3.95, "electron_affinity_eV": 3.32, "ionisation_energy_hse06_eV": 4.02, "electron_affinity_hse06_eV": 3.22, "gap_at_face_eV": 0.63, "tensile_surface_stress_averaged_over_directions_N_per_m": 0.2, "outer_atoms_move_out_from_slab_middle_A": {"Ge": -0.1}}, "structure": {"cell": {"a": 8.783, "b": 6.586, "c": 11.247}, "sites": [["Sr", "4c", 0.0139, 0.25, 0.1964], ["Sr", "4c", 0.3489, 0.25, 0.9063], ["Ge", "4c", 0.199, 0.25, 0.4538], ["Ge", "4c", 0.436, 0.25, 0.5892], ["Ge", "8d", 0.1966, 0.0573, 0.6485]], "relaxed_in": "r²SCAN", "starting_structure": "a calculated one from the Materials Project", "slab": {"atoms": 72, "thickness_A": 20.8, "surface_cell": {"a": 6.59, "b": 14.27, "gamma": 90.0}}}, "ground_state": {"method": "r²SCAN", "program": "dft", "energy_above_hull_meV_per_atom": 16, "magnetic_order": "none"}, "notes_on_the_results": {"notes": ["Another cut of this face gives 0.64 J/m².", "The remaining notes are on the crystal's structure and ground state.", "The crystal lies 16 meV per atom above another structure of this formula, a measured one (COD 7221212) in space group P-3m1.", "At its size, the gap in r²SCAN is typically 20 to 40% too narrow, by our tests, and can be under half the real one."]}, "run_times": {"this_property": ["The learned potential PET-OMat, first guess at the structure, which DFT may not use (24 atoms): 9 s on 4 vCPUs (Intel Xeon).", "The learned potential PET-OMat, screening and relaxations of candidate slabs, 4 runs (at most 128 atoms): from 54 s (1 face) to 4.7 min (13 faces) on 16 vCPUs, summing to 8.2 min.", "r²SCAN relaxation in a fixed cell (24 atoms, 12 k-points, cell with vacuum, 5 steps): 83 s on 4 vCPUs (Intel Xeon 6975P-C).", "r²SCAN relaxation in a fixed cell, 9 runs (cell with vacuum): from 45 s (48 atoms, 8 k-points, 5 steps) to 2.4 min (72 atoms, 8 k-points, 5 steps) on 16 vCPUs (Intel Xeon), summing to 12 min.", "r²SCAN single point, 5 runs (24 atoms): from 37 s (6 k-points, cell with vacuum) to 91 s (60 k-points) on 4 vCPUs (Intel Xeon), summing to 5.0 min.", "r²SCAN single point, 13 runs (cell with vacuum): from 21 s (48 atoms, 6 k-points) to 1.8 min (72 atoms, 10 k-points) on 16 vCPUs, summing to 12 min.", "r²SCAN single point with band energies, 5 runs (cell with vacuum): from 2.1 min (48 atoms, 20 k-points, bands at 16 k-points) to 4.1 min (72 atoms, 10 k-points, bands at 14 k-points) on 16 vCPUs (Intel Xeon), summing to 15 min.", "r²SCAN single point with band energies, 2 runs (24 atoms, bands at 1 k-point): 33 s (24 k-points) and 40 s (32 k-points) on 4 vCPUs (Intel Xeon).", "HSE06 single point with band energies (24 atoms, 24 k-points, bands at 2 k-points): 53 s on 32 vCPUs (Intel Xeon).", "HSE06 single point, 5 runs (6 k-points, cell with vacuum): from 68 s (24 atoms) to 8.9 min (48 atoms) on 16 vCPUs (Intel Xeon), summing to 24 min.", "Together these used 20 vCPU-hours.", "These runs were for 5 cuts of its faces together."]}}